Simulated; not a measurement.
{"formula": "LiClO4", "space_group": "Pnma", "property": "relaxed structure and ground state", "method": {"name": "PBE", "program": "VASP 6.6.1", "in_general": "The crystal is relaxed with density functional theory in VASP, a plane-wave PAW code, using PBE, a GGA functional, with spin. DFT starts from a learned potential's guess (PET-MAD or PET-OMat) where that lies near the starting structure, and from the starting structure too where the guess goes far. A few collinear magnetic orders are tried wherever a moment survives, and the relaxation keeps the starting symmetry unless such an order lowers it. All this is at 0 K, for perfectly ordered crystals, without zero-point energy, spin–orbit coupling, a Hubbard U or long-range dispersion forces. VASP gives the energies, forces and stresses, and our own optimiser moves the atoms and the cell, with the stress corrected for the finite cutoff."}, "structure": {"cell": {"a": 8.763, "b": 7.063, "c": 4.966}, "sites": [["Li", "4a", 0, 0, 0], ["Cl", "4c", 0.1814, 0.25, 0.4545], ["O", "4c", 0.1247, 0.25, 0.7308], ["O", "4c", 0.3499, 0.25, 0.4546], ["O", "8d", 0.1296, 0.0797, 0.3167]], "relaxed_in": "PBE", "starting_structure": "a measured one from the Crystallography Open Database", "before_relaxation": {"space_group": "Pnma", "cell": {"a": 8.657, "b": 6.913, "c": 4.832}, "sites": [["Li", "4a", 0, 0, 0], ["Cl", "4c", 0.1826, 0.25, 0.4581], ["O", "4c", 0.129, 0.25, 0.7395], ["O", "4c", 0.3499, 0.25, 0.4533], ["O", "8d", 0.1291, 0.0793, 0.3211]]}}, "values": {"volume_Å3_per_atom": 12.81, "density_g_per_cm3": 2.3, "formation_energy_eV_per_atom": -0.542, "band_gap_eV": 5.76, "least_direct_gap_eV": 5.76, "magnetic_order": "none"}, "measured": ["Measured at an unlisted temperature: a = 8.657 Å, b = 6.913 Å and c = 4.832 Å (Wickleder, Zeitschrift für anorganische und allgemeine Chemie 629, 1466, 2003; COD 1536552). The relaxed volume is 6.3% larger. In the measured cell, the relaxed fractional coordinates put every atom within 0.06 Å of its measured place."], "notes_on_the_results": {"notes": ["Relaxed LiClO₄: space group Pnma, 24 atoms in the primitive cell, 12.81 Å³ per atom, 2.30 g/cm³", "Neighbours: Li has 6 O (2 at 2.02, 2 at 2.21 and 2 at 2.47 Å) [LiO₆ octahedron, uneven bonds, angles 75 to 105°]. Cl has 4 O (3 at 1.46 and 1 at 1.48 Å). O1 has 1 Cl at 1.46 Å and 2 Li at 2.47 Å. O2 has 1 Cl at 1.48 Å and 2 Li at 2.21 Å. O3 has 1 Cl at 1.46 Å and 1 Li at 2.02 Å. The shortest Li–Li distance is 3.53 Å.", "Formation energy: −0.542 eV per atom, from bcc Li (space group Im-3m), Cl₂ molecules and O₂ molecules.", "Magnetism: no moments survive from a start with parallel spins.", "Band gap (PBE): 5.76 eV, direct, at Γ. The valence bands are as high at a point near k = (0, 0.34, 0), to within 0.01 eV. Here k is in the reciprocal axes of the conventional cell."]}, "run_times": {"this_calculation": ["The learned potential PET-MAD, first guess at the structure, which DFT may not use (24 atoms): 15 s on 4 vCPUs (AMD EPYC).", "VASP, PBE single point, 2 runs (24 atoms): 56 s (24 k-points, spin-polarised, light settings) and 58 s (72 k-points) on 32 vCPUs.", "The learned potential PET-OMat, finite-difference Hessian to precondition DFT's relaxation (24 atoms): 8 s on 4 vCPUs (Intel Xeon).", "VASP, PBE relaxation (24 atoms, 24 k-points, 5 steps): 2.1 min on 32 vCPUs (AMD EPYC).", "VASP, PBE single point with band energies (24 atoms, 36 k-points, bands at 87 k-points): 2.3 min on 32 vCPUs (AMD EPYC).", "Together these used 3.4 vCPU-hours."]}}